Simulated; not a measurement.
{"formula": "MnSn2Se3", "space_group": "Pnma", "property": "Bader charges", "method": {"name": "r²SCAN+rVV10, with Bader's analysis of the density", "program": "our DFT code", "known_error": "In our tests on over 100 crystals, our DFT code's and VASP's mean charges of an element differed by 0.01 e in the median, and by about 0.3 e at most, in perchlorates, where our DFT code's match a calculation with all the electrons."}, "notes": ["Sites are numbered by element in the order of the structure's list, and are given only where an element's atoms differ by 0.05 e or more.", "A Bader charge is not an oxidation state: in a salt it's usually smaller, and in an alloy it also counts how the atoms share the space.", "Our own script averages the atoms' charges, and gives any maximum of the density on a bond between two like atoms of a non-metal or metalloid to those atoms.", "The values leave out spin–orbit coupling.", "The remaining notes are on the crystal's structure and ground state.", "Without a U, the gap in r²SCAN+rVV10 of a compound with moments on an open d shell can be several times too narrow.", "r²SCAN+rVV10 can choose the wrong magnetic order, or give one to a crystal that really has none."], "values": {"mean_charges_e": {"Mn": 1.08, "Sn": 0.93, "Se": -0.98}, "charges_of_unlike_sites_e": {"Sn1": 0.9, "Sn2": 0.97, "Se1": -1.01, "Se2": -0.96, "Se3": -0.97}, "mean_basin_volumes_Å3": {"Mn": 14.3, "Sn": 25.8, "Se": 31.8}}, "structure": {"cell": {"a": 8.817, "b": 4.155, "c": 17.6}, "sites": [["Mn", "4c", 0.1247, 0.25, 0.1307], ["Sn", "4c", 0.0688, 0.25, 0.7378], ["Sn", "4c", 0.1973, 0.25, 0.4584], ["Se", "4c", 0.0268, 0.25, 0.8952], ["Se", "4c", 0.1498, 0.25, 0.2735], ["Se", "4c", 0.3724, 0.25, 0.0614]], "relaxed_in": "r²SCAN+rVV10", "starting_structure": "a calculated one from the Alexandria database"}, "ground_state": {"method": "r²SCAN+rVV10", "program": "our DFT code", "energy_above_hull_meV_per_atom": 96, "magnetic_order": "antiferromagnetic"}, "run_times": {"this_property": ["Our DFT code, r²SCAN+rVV10 single point with Bader charges (48 atoms, 36 k-points, spin-polarised): 4.3 min on 16 vCPUs (Intel Xeon)."]}}